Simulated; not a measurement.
{"formula": "MnV5O12", "space_group": "C2", "property": "refractive index and optical absorption", "method": {"name": "r²SCAN+U by independent particles, moved to HSE06's gap, without excitons, local fields, phonons or spin–orbit coupling", "program": "dft", "known_error": "We have no test on magnets, and in our tests on 54 other crystals with direct gaps over 1.2 eV, it missed the refractive index measured below the gap by 3% on average."}, "notes": ["HSE06 can hold up moments and open a false gap in a compound that is really a metal, as many with one d electron or a mixed valence are.", "The onsets share the error of HSE06's gap. In our tests on 44 magnetic insulators of 3d metals, HSE06 missed the measured gap, mostly an edge of absorption, by 0.7 eV on average, and was usually too wide.", "Coordinates of k are in the reciprocal axes of the conventional cell.", "The remaining notes are on the crystal's structure and ground state.", "In our tests on oxides, the gap in r²SCAN with a U missed measured ones by 0.5 eV on average, and was about as often too wide as too narrow.", "r²SCAN+U can choose the wrong magnetic order, or give one to a crystal that really has none."], "caution": "Some of these results are doubtful; see the notes after them.", "structure": {"cell": {"a": 10.031, "b": 9.048, "c": 5.798, "beta": 110.53}, "sites": [["Mn", "2a", 0, -0.0004, 0], ["V", "2b", 0, 0.8233, 0.5], ["V", "4c", 0.2002, 0.4991, 0.4878], ["V", "4c", 0.2039, 0.3204, 0.9957], ["O", "4c", 0.1157, 0.8369, 0.8742], ["O", "4c", 0.1185, 0.9878, 0.4044], ["O", "4c", 0.134, 0.4177, 0.1924], ["O", "4c", 0.1391, 0.671, 0.4728], ["O", "4c", 0.1432, 0.3972, 0.6974], ["O", "4c", 0.1539, 0.1462, 0.9825]], "relaxed_in": "r²SCAN+U (U = 1.7 eV on Mn and 1 eV on V)", "starting_structure": "a calculated one from the Alexandria database"}, "values": {"refractive_index_at_long_wavelengths": 2.72, "electronic_permittivity": 7.37, "refractive_index_at_589_nm": 1.78, "refractive_index_at_589_nm_by_polarisation": {"at 15° from a": 1.6, "along b": 1.8, "at 35° from c": 1.98}, "birefringence_at_long_wavelengths": 0.414, "birefringence_at_589_nm": 0.386, "abbe_number": null, "onset_of_direct_absorption_at_1_per_μm_eV": 1.04, "onset_above_band_gap_eV": 0.12, "onset_of_direct_absorption_at_10_per_μm_eV": 1.17, "direct_absorption_at_589_nm_per_μm": 16, "efficiency_of_an_ideal_solar_cell_0.5_μm_thick_by_direct_absorption_percent": 27.0}, "ground_state": {"method": "r²SCAN+U", "program": "dft", "energy_above_hull_meV_per_atom": 40, "magnetic_order": "ferromagnetic"}, "notes_on_the_results": {"notes": ["Every transition is moved up by 0.56 eV, which makes the least direct gap 1.04 eV, as in HSE06. The band gap in HSE06 is 0.93 eV, and without phonons nothing is absorbed between the two.", "The transition across r²SCAN+U's least direct gap, at a point near k = (0.17, 0, −0.34), is weak: its Kane energy 2|p|²/m is 0.02 eV, as a mean over polarisations. No transition at that point up to 3.0 eV higher has a mean Kane energy of 1 eV.", "The polarisations' onsets lie close together: their spread, from where one reaches 1 per μm to where all do, is 0.05 eV.", "Up to 8 eV, the mean ε₂, smoothed by 0.1 eV, has peaks of 7.9 at 1.4 eV, 2.1 at 2.8 eV and 5.2 at 4.7 eV.", "Light of 589 nm lies above the direct gap, so the index there is the real part of a complex one, which we haven't tested and which can change fast with the wavelength. The mean index doesn't rise from 656 nm to 486, where it is 2.15 and 2.12, so it has no Abbe number.", "Sunlight (AM1.5G) offers 51.8 mA/cm² above the band gap of 0.93 eV, of which a film 500 nm thick on a mirror, with no reflection at its front, absorbs 45.9 by direct transitions. With only the radiative loss of a perfect absorber with that gap, a film's efficiency would be 27.0%. That is as uncertain as the absorption near the edge.", "The shift exceeds the gap that it corrects, so the strength of the absorption near the edge is uncertain. Where that absorption is strong, the index is uncertain too, even at long wavelengths. In a magnet one shift for all transitions is crude, and those within an ion's own shell, which colour many such crystals, are missing."]}, "run_times": {"this_property": ["HSE06 single point with band energies (18 atoms, 36 k-points, bands at 6 k-points, spin-polarised): 72 s on 16 vCPUs (AMD EPYC).", "PBEsol+U single point (18 atoms, 12 k-points, spin-polarised): 10 s on 4 vCPUs (AMD EPYC).", "HSE06 single point (18 atoms, 36 k-points, spin-polarised): 53 s on 16 vCPUs (AMD EPYC).", "r²SCAN+U single point with independent-particle optics (18 atoms, 192 k-points, 96-point k-mesh for the optics, 164 bands, k·p interpolation between the k-points, spin-polarised): 95 s on 16 vCPUs (AMD EPYC).", "r²SCAN+U single point with independent-particle optics (18 atoms, 192 k-points, 1 k-point for the optics, 52 empty bands, spin-polarised): 96 s on 16 vCPUs (AMD EPYC).", "Together these used 85 vCPU-minutes."]}}